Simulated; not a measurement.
{"formula": "Ba2NF", "space_group": "R-3m", "property": "lattice thermal conductivity", "of": {"temperature_K": 300}, "method": {"name": "the phonons' Boltzmann equation with three-phonon, four-phonon and isotope scattering, and wave-like tunnelling between branches, on forces from r²SCAN", "program": "The DFT code, phono3py 4.13 and FourPhonon 1.3, with our own scripts for the force constants", "known_error": "In our tests near 300 K, some in PBEsol, crystals that were too anharmonic for this method or had imaginary modes came out at 0.3 to 4 times the measured value."}, "notes": ["The crystal is taken as perfectly ordered, and any mixing of its elements on one kind of site, as in a solid solution, would usually lower the conductivity, and greatly if their masses differ widely.", "Wavevectors q are in the reciprocal axes of the conventional cell.", "The remaining notes are on the crystal's structure and ground state.", "The gap in r²SCAN is typically 20 to 30% too narrow, by our tests."], "caution": "Some of these results are doubtful; see the notes after them.", "values": {"conductivity_W_per_m_K": null}, "structure": {"cell": {"a": 3.995, "c": 19.917}, "sites": [["Ba", "6c", 0, 0, 0.2578], ["N", "3a", 0, 0, 0], ["F", "3b", 0, 0, 0.5]], "relaxed_in": "r²SCAN", "starting_structure": "a calculated one from the Materials Project"}, "ground_state": {"method": "r²SCAN", "program": "dft", "energy_above_hull_meV_per_atom": 0, "magnetic_order": "none"}, "notes_on_the_results": {"notes": ["The conductivity isn't settled, since at 300 K the calculated widths of its phonons are on average 18.6% of their frequencies, counting none as over 100%, and we trust this perturbation theory only up to 8%. Without four-phonon scattering, whose calculated rates are unsure once they are so high, the mean width would be 11.9%. The fitted force constants give no imaginary phonon.", "The solution itself came to 1.19 W/(m K), as a mean over directions. That and the figures below may be far off, and count as no values. In our tests, crystals that were too anharmonic mostly came out at 0.4 to 0.9 times their measured conductivities, but CuI at 4 times. The force constants were fitted to the forces in 108 randomly displaced supercells, with Born charges found by perturbation theory with r²SCAN.", "By direction, the solution came to 1.45 W/(m K) in the plane of a and b, and 0.66 along c.", "The heat capacity is 1.72 MJ/(m³ K). In displacements as large as classical thermal motion's, the cubic forces are 21% of the harmonic ones. The strongest bonds set that figure, which says little of a loosely held atom. Over all the modes, most of which carry little heat, the phonons' widths are on average 18.6% of their frequencies, and would be 11.9% without four-phonon scattering. Four-phonon collisions make 23% of the scattering of those that carry the heat.", "Half of the heat is carried by phonons below 81 cm⁻¹, and nine tenths below 337, in a spectrum that reaches 435. Half is carried by free paths of over 1.4 nm, in modes that hold 10% of the heat capacity. Half is carried by phonons that are faster than 2.0 km/s, and half by those that live longer than 0.88 ps. These medians follow whichever modes still carry the heat, so more scattering can raise them. Those figures are of the mean over directions. In the worst one, half of the heat is carried by modes that hold 1.4% of the heat capacity, and the carriers' velocities have a median component that way of 1.3 km/s, and their lifetimes a median of 1.1 ps. In the best, those are 5.4%, 1.7 km/s and 0.86 ps.", "By frequency, in steps of 50 cm⁻¹ from zero, the shares of the heat are 28, 34, 10, 2, 4, 7, 8 and 7%, with 1% above 400. By branch, counted from the lowest at each wavevector, the first 6 carry 10, 20, 16, 12, 6 and 2%, and the other 6 together 33%.", "These are the 8 modes with the largest shares of the heat on this mesh of 3,249 wavevectors, each with its number of equivalent wavevectors, its frequency, speed and lifetime, and their joint share: branch 3 at q = (1/19, 0, 0), ×6, 21 cm⁻¹, 4.0 km/s, 12 ps, 3.2%; branch 3 at q = (0, 0, 1/3), ×2, 20 cm⁻¹, 3.5 km/s, 17 ps, 1.5%; branch 2 at q = (1/19, 0, 0), ×6, 11 cm⁻¹, 2.1 km/s, 20 ps, 1.5%; branch 2 at q = (1/19, 0, 1/3), ×6, 14 cm⁻¹, 1.9 km/s, 23 ps, 1.3%; branch 1 at q = (0, 1/19, 1/3), ×6, 15 cm⁻¹, 2.0 km/s, 17 ps, 1.1%; branch 3 at q = (1/19, 1/19, 0), ×6, 35 cm⁻¹, 3.9 km/s, 4.3 ps, 0.9%; branch 3 at q = (0, 1/19, 1/3), ×6, 28 cm⁻¹, 3.4 km/s, 4.1 ps, 0.8%; branch 2 at q = (1/19, 1/19, 2/3), ×12, 27 cm⁻¹, 1.8 km/s, 8.7 ps, 0.6%. The modes nearest Γ also stand for the longer waves that the mesh misses, so their shares, and those of the lowest frequencies, depend on the mesh. The four-phonon rates are sampled at random, so the lifetime and share of a mode that is scattered mostly that way can be far off.", "It would be 25% higher without four-phonon scattering, the same with one isotope of each element, and the same by relaxation times, which treat every collision as resisting the flow. Tunnelling between modes gives 30% of it, or 0.35 W/(m K), which is left out of the shares of the heat above. Our own correction for the longest sound waves, which phono3py's mesh samples poorly, gives 3% of the conductivity. In grains of 100 nm, whose walls scatter every phonon, it is 1.14 W/(m K), or 96% as much. Of the heat in those grains, tunnelling aside, half is carried below 83 cm⁻¹ and nine tenths below 341, and the lowest three branches carry 44%. With the bulk crystal's tunnelling, the conductivity within such a grain is 1.40 W/(m K) along a, 1.40 along b and 0.61 along c. Tunnelling isn't calculated again for the mean values without four-phonon scattering, with one isotope of each element and in grains, but is held at 0.35 W/(m K).", "By the fitted force constants, the lowest optical mode at Γ is 60 cm⁻¹, moving the atoms mostly perpendicular to c, with 57% of its kinetic energy on F, 32% on N and 11% on Ba; and the lowest mode of the waves that double the cell, at q = (0, 0, 3/2), is 25 cm⁻¹, moving the atoms mostly perpendicular to c, with 100% of its kinetic energy on Ba. Under 40 cm⁻¹ the fit can be off by tens of cm⁻¹, and can hide a weak instability.", "At 300 K its phonons are strongly damped. Heat then also shifts their frequencies, which is left out, and can change the value by a third or more.", "A separate calculation of its harmonic spectrum, by frozen waves, found no imaginary mode at its own wavevectors.", "The remaining notes are on the crystal's structure and ground state.", "Learned potentials relaxed some other structures of this formula and put them higher, and DFT didn't calculate them, so one may still be lower."]}, "run_times": {"this_property": ["Drawing of randomly displaced supercells: 1 s on 4 vCPUs (AMD EPYC).", "r²SCAN single point, 16 runs: from 6 s (32 atoms, 12 k-points) to 22 s (32 atoms, 24 k-points) on 16 vCPUs, summing to 3.2 min.", "r²SCAN single point, 96 runs: from 6 s (16 atoms, 2×2×2 k-mesh) to 25 s (24 atoms, 18 k-points) on 4 vCPUs (AMD EPYC), summing to 26 min.", "r²SCAN DFPT permittivity and Born charges with their ground state (4 atoms, 256 k-points, further k-points of its own for the field's response): 17 s on 4 vCPUs (AMD EPYC).", "phono3py and FourPhonon, phonon Boltzmann transport with three-phonon scattering and randomly sampled four-phonon processes, after a fit of force constants to given forces (4 atoms, 3,249 three-phonon q-points): 2.5 min on 16 vCPUs (AMD EPYC).", "Together these used 3.3 vCPU-hours."]}}